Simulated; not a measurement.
{"formula": "AlCrV2O6", "space_group": "R3", "property": "band gap", "method": {"name": "HSE06, without phonons or spin–orbit coupling", "program": "dft", "known_error": "In our tests on 44 magnetic insulators of 3d metals, HSE06 missed the measured gap, mostly an edge of absorption, by 0.7 eV on average, and was usually too wide."}, "notes": ["The least direct gap is taken within one spin.", "HSE06's band edges were sought on its k-mesh, at points where the ground state's bands lie at or near their edges, and where its own levels pointed to a narrower gap. So a place that symmetry doesn't fix is usually taken from those bands, and is only rough.", "Excitations within a partly filled d shell can absorb light far below this gap.", "Coordinates of k are in the reciprocal axes of the conventional cell.", "The remaining notes are on the crystal's structure and ground state.", "r²SCAN+U can choose the wrong magnetic order, or give one to a crystal that really has none."], "structure": {"cell": {"a": 4.967, "c": 13.514}, "sites": [["Al", "3a", 0, 0, 0], ["Cr", "3a", 0, 0, 0.4971], ["V", "3a", 0, 0, 0.2954], ["V", "3a", 0, 0, 0.7969], ["O", "9b", 0.0333, 0.6871, 0.0651], ["O", "9b", 0.0413, 0.3627, 0.5688]], "relaxed_in": "r²SCAN+U (U = 1 eV on Cr and 1 eV on V)", "starting_structure": "a calculated one from the Alexandria database"}, "values": {"band_gap_eV": 2.59, "gap_type": "indirect", "valence_top_at": "near k = (0, 0, 0.5)", "conduction_bottom_at": "Γ", "least_direct_gap_eV": 2.63, "least_direct_gap_at": "near k = (0, 0, 0.17)", "sizes_of_the_largest_moments_within_atomic_spheres_μB": {"Cr": 2.39, "V": 1.54}}, "ground_state": {"method": "r²SCAN+U", "program": "dft", "energy_above_hull_meV_per_atom": 27, "band_gap_eV": 1.08, "magnetic_order": "ferrimagnetic"}, "notes_on_the_results": {"notes": ["At their nearest, the two edges' k-points lie 0.23 Å⁻¹ apart.", "Both edges belong to the majority spin."]}, "run_times": {"this_property": ["HSE06 single point with band energies (10 atoms, 81 k-points, bands at 5 k-points, spin-polarised): 29 s on 16 vCPUs (AMD EPYC)."]}}